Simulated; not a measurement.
{"formula": "AgBi4F13", "space_group": "I-4", "property": "large polarons", "method": {"name": "r²SCAN, by Fröhlich's model and Feynman's solution of it, from the band masses, the Born charges and the vibrations at Γ", "program": "dft", "known_error": "In our tests on six simple semiconductors and halides, the electrons' coupling lay within 20% of the value that follows from measurements in five (listed by Devreese, arXiv:cond-mat/0004497) and was half of it in CuCl (whose measured phonon we took from memory), and holes, edges of d or f bands and compounds of Pb, Bi or Po weren't tested."}, "notes": ["Spin–orbit coupling is left out. Where an edge is made of the levels of Bi, other than s levels, it can change that carrier's mass severalfold, and the other values change with the mass.", "Masses are in electron masses, at the polar phonons' energy from each band edge, and α is the Fröhlich coupling. The model leaves out short-range forces, which can trap a carrier whatever its α.", "Here k is in the reciprocal vectors of the cell that is given.", "The remaining notes are on the crystal's structure and ground state.", "r²SCAN puts Cu's and Ag's filled d levels too high, so such a compound's gap is typically 1 to 2 eV too narrow, and can close.", "With spin–orbit coupling a gap in r²SCAN is usually too narrow, so it needn't be nearer the real one than the gap without."], "values": {"electron_frohlich_coupling": 10.1, "electron_polaron_binding_meV": null, "electron_polaron_mass_m_e": null, "hole_frohlich_coupling": null, "hole_polaron_binding_meV": null, "hole_polaron_mass_m_e": null, "mean_longitudinal_polar_phonon_meV": 45}, "structure": {"cell": {"a": 9.093, "c": 6.043}, "sites": [["Ag", "2a", 0, 0, 0], ["Bi", "8g", 0.0618, 0.2976, 0.5095], ["F", "2c", 0, 0.5, 0.25], ["F", "8g", 0.0665, 0.3588, 0.8935], ["F", "8g", 0.0834, 0.8588, 0.6871], ["F", "8g", 0.1204, 0.7704, 0.2765]], "relaxed_in": "r²SCAN", "starting_structure": "a guess, made by putting other elements into another crystal's structure, and relaxing or resizing it with learned potentials"}, "ground_state": {"method": "r²SCAN", "program": "dft", "energy_above_hull_meV_per_atom": 0, "magnetic_order": "none"}, "notes_on_the_results": {"notes": ["ε∞ is 3.28 and ε₀ is 30.9, and 1/ε∞ − 1/ε₀, as a mean over directions, is 0.272. The longitudinal polar modes that screen most lie between 37 and 55 meV.", "Electrons, at a point near k = (0.04, 0.04, 0.63): the conductivity mass is 3.2, and α uses ⟨√m⟩² = 4.4. Summed over the polar modes, α is 10.14, and with a mean phonon of 45 meV the length √(ħ/2mω) is 4.4 Å. The polaron is bound by 622 meV, and its mass is 1500. With the band's anisotropy, the coupling is taken to add to the polaron's mass as α = 13.46 would in a round band. By direction and band, the masses run from about 1.3 to 14 or more, so one mass stands for them only roughly. The polaron's binding and mass count as no value, since so strongly coupled a carrier may well trap itself and hop, which a large polaron's model doesn't describe.", "Holes, at the zone-boundary point k = (0.5, 0.5, 0): their bands are flat in some direction, so they have no mass, and the model doesn't apply."]}, "run_times": {"this_property": ["r²SCAN DFPT Γ-point phonons, permittivity and Born charges with their ground state (18 atoms, 45 k-points, further k-points of its own for the field's response): 49 s on 16 vCPUs (AMD EPYC).", "r²SCAN single point with band energies, 2 runs (18 atoms, 45 k-points): 23 s (bands at 91 k-points) and 65 s (bands at 393 k-points) on 16 vCPUs (Intel Xeon).", "r²SCAN single point with band energies (18 atoms, 45 k-points, bands at 1 k-point): 13 s on 4 vCPUs (Intel Xeon).", "Together these used 37 vCPU-minutes."]}}